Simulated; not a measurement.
{"formula": "CoBr2", "space_group": "P-3m1", "property": "relaxed structure and ground state", "method": {"name": "HSEsol", "program": "dft", "in_general": "The crystal is relaxed with density functional theory in a plane-wave PAW code, using HSEsol, a hybrid of PBEsol with a quarter of exact exchange at short range, with spin. DFT starts from a learned potential's guess (PET-MAD or PET-OMat) where that lies near the starting structure, and from the starting structure too where the guess goes far. A few collinear magnetic orders are tried wherever a moment survives, and the relaxation keeps the starting symmetry unless such an order lowers it. All this is at 0 K, for perfectly ordered crystals, without zero-point energy, spin–orbit coupling, a Hubbard U or long-range dispersion forces. Here r²SCAN relaxes each crystal first and searches its magnetic orders. HSEsol then relaxes it again on a coarser k-mesh, and its energy is corrected to the usual mesh by the change that r²SCAN shows between the two. In HSE06, where we tested it, that leaves an error of about 2 meV per atom in an insulator, and up to 20 in a metal. Where both functionals give a crystal no moments and a gap of over 0.15 eV, and r²SCAN shows that the coarser mesh displaces its structure, that is corrected in the same way.", "caveats": ["The hcp Co that was compared keeps the crystal's symmetry. In our tests in HSE06, a state of its d orbitals with lower symmetry lay up to 0.11 eV per atom below that, though still above fcc Co.", "HSEsol keeps HSE06's screening length, which HSE06's authors chose partly by its agreement with 13 solids' measured band gaps, and this crystal may have been among them."]}, "notes": ["The hcp Co that was compared keeps the crystal's symmetry. In our tests in HSE06, a state of its d orbitals with lower symmetry lay up to 0.11 eV per atom below that, though still above fcc Co."], "structure": {"cell": {"a": 3.712, "c": 6.41}, "sites": [["Co", "1a", 0, 0, 0], ["Br", "2d", "1/3", "2/3", 0.2205]], "relaxed_in": "HSEsol", "starting_structure": "a calculated one from the Materials Project", "before_relaxation": {"space_group": "P-3m1", "cell": {"a": 3.743, "c": 6.413}, "sites": [["Co", "1a", 0, 0, 0], ["Br", "2d", "1/3", "2/3", 0.222]]}}, "values": {"volume_Å3_per_atom": 25.49, "density_g_per_cm3": 4.75, "formation_energy_eV_per_atom": -0.923, "band_gap_eV": 3.35, "least_direct_gap_eV": 3.35, "magnetic_order": "antiferromagnetic", "net_spin_moment_μB_per_formula_unit": 0.0, "largest_atomic_spin_moment_μB": 2.65}, "measured": ["Measured at an unlisted temperature: a = 3.728 Å and c = 6.169 Å (Wilkinson et al., Physical Review, 1959; COD 9016149). The relaxed volume is 3.0% larger. Only the cell is compared, since that entry's coordinates are uncertain."], "notes_on_the_results": {"notes": ["Relaxed CoBr₂: space group P-3m1, 3 atoms in the primitive cell, 25.49 Å³ per atom, 4.75 g/cm³", "Neighbours: Co has 6 Br at 2.57 Å [CoBr₆ octahedron]. Br has 3 Co at 2.57 Å. The shortest Co–Co distance is 3.71 Å.", "The strongest bonds, judged by their lengths, form layers, and the shortest contact between those is Br–Br at 4.17 Å.", "Formation energy: −0.923 eV per atom, from ferromagnetic fcc Co (space group Fm-3m; HSEsol puts this form 172 meV per atom lower than hcp Co) and solid Br₂ (space group Cmce).", "Magnetism: undecided, since HSEsol can't rank its best parallel and opposed orders. The results here are for the one that is antiferromagnetic, with no net moment. Spins are parallel out to 3.71 Å, and opposed in all of the Co–Co pairs at 6.41 Å and in none at 6.43 Å. The spins form alternating (001) layers, 6.4 Å apart. The moments within atomic spheres, whose radii are about 0.4 of each atom's shortest bond and so grow with it, are Co ±2.65, Br ±0.12 μB. r²SCAN searched the magnetic orders from seven collinear starts, and its best with opposed spins was then relaxed in HSEsol, as were parallel spins. In HSEsol it lies 0.9 meV per Co below them, which is too little to rank them. The order that can't be ranked against this one has a net moment. In r²SCAN itself, the best order with opposed spins lies 2.2 meV per Co below parallel spins.", "r²SCAN had relaxed the crystal to 25.70 Å³ per atom.", "Band gap (HSEsol): 3.35 eV, direct. That is in the zone of the magnetic cell, which is twice as large as the crystal's primitive cell and folds its bands. On this structure r²SCAN's gap is 1.49 eV, and its least direct gap is 1.56 eV."]}, "run_times": {"this_calculation": ["r²SCAN single point, 17 runs: from 1 s (3 atoms, 81 k-points, light settings) to 29 s (6 atoms, 300 k-points, spin-polarised) on 4 vCPUs (Intel Xeon), summing to 2.7 min.", "r²SCAN relaxation, 2 runs (3 atoms, spin-polarised): 26 s (576 k-points, 3 steps) and 43 s (144 k-points, 11 steps) on 4 vCPUs (Intel Xeon).", "r²SCAN relaxation (6 atoms, 288 k-points, spin-polarised, 6 steps): 68 s on 16 vCPUs (Intel Xeon).", "HSEsol single point, 5 runs (spin-polarised): from 14 s (3 atoms, 72 k-points) to 79 s (6 atoms, 36 k-points) on 16 vCPUs (Intel Xeon), summing to 3.6 min.", "PBEsol+U single point, 4 runs (36 k-points, spin-polarised): from 2 s to 5 s (both of those: 3 atoms) on 4 vCPUs (Intel Xeon), summing to 13 s.", "PBEsol+U search for the lowest filling of the orbitals, 2 runs (36 k-points, spin-polarised, light settings): 4 s (3 atoms) and 18 s (6 atoms) on 4 vCPUs (Intel Xeon).", "HSEsol relaxation, 2 runs (spin-polarised, 7 steps): 2.4 min (3 atoms, 72 k-points) and 6.0 min (6 atoms, 36 k-points) on 16 vCPUs (Intel Xeon).", "r²SCAN single point with band energies, 2 runs (6 atoms, 300 k-points, spin-polarised): 16 s (bands at 27 k-points) and 52 s (bands at 61 k-points) on 4 vCPUs (Intel Xeon).", "Together these used 3.9 vCPU-hours."]}}